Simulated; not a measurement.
{"formula": "Sc4BiAsTe2", "space_group": "P2/m", "property": "orbital make-up of the electronic states", "method": {"name": "r²SCAN, with Löwdin's projections of the states", "program": "our DFT code", "known_error": "In our tests on 61 crystals, our DFT code and VASP agreed within 0.05 eV on a centre and 1 point on a share nine times in ten, but another choice of orbitals often changes a share by 10 to 60% of itself, and typically moves a centre by 0.1 eV, or by 0.3 for an early metal's d and 0.7 for a metal's p."}, "notes": ["Our DFT code projects the states on free atoms' orbitals, made orthogonal by Löwdin's method, and our own script averages over energy, so counts and shares are approximate.", "A shell's centre is the mean energy of the middle 80% of its filled states, over all its element's atoms, and its marks are the means around their 10% and 90% points. Its count includes its share of the bonds, so a formally empty shell has one too.", "Energies are from the Fermi level, and states are counted down to −17 eV. A shell may have gaps between its marks, so its centre is a mean and needn't be a level. Weight in a distant band can pull a mark far out, and the centre too.", "Densities of states are of both spins, and are converged to about 5%, except beside narrow peaks and in dips. Those at the Fermi level are averaged over about 0.1 eV, so beside a steep edge they take in its tail.", "The rest of the states lies in shells that aren't named, such as most elements' outer s, or in no orbital, as between the atoms. Most metals' empty p shells aren't projected on, so their neighbours' counts and shares take in part of that weight.", "The d shell of Sc is wide enough to take in part of the neighbours' states, so its weight in the filled states and at the Fermi level can be too high.", "These states are calculated without spin–orbit coupling, which would split Bi 6p and Te 5p."], "values": {"filled_shells": {"Sc 3d": {"electrons_per_atom": 1.9, "centre_eV": -2.73, "lower_mark_eV": null, "upper_mark_eV": -0.2}, "Bi 6s": {"electrons_per_atom": 1.6, "centre_eV": -11.54, "lower_mark_eV": -12.1, "upper_mark_eV": -10.7}, "Bi 6p": {"electrons_per_atom": 4.0, "centre_eV": -2.97, "lower_mark_eV": -5.0, "upper_mark_eV": -1.8}, "As 4s": {"electrons_per_atom": 1.6, "centre_eV": -11.54, "lower_mark_eV": -11.9, "upper_mark_eV": -10.9}, "As 4p": {"electrons_per_atom": 4.1, "centre_eV": -3.48, "lower_mark_eV": -5.1, "upper_mark_eV": -2.5}, "Te 5s": {"electrons_per_atom": 1.7, "centre_eV": -12.47, "lower_mark_eV": -13.2, "upper_mark_eV": -11.3}, "Te 5p": {"electrons_per_atom": 4.7, "centre_eV": -4.13, "lower_mark_eV": -5.6, "upper_mark_eV": -2.5}}, "states_at_the_fermi_level_per_eV_per_atom": 0.54, "mean_states_per_eV_per_atom_in_ranges_from_the_fermi_level": {"−1.5 to 0 eV": 0.2, "−0.3 to 0 eV": 0.47, "0 to 0.3 eV": 0.56, "0 to 1.5 eV": 1.28}, "shares_at_the_fermi_level_percent": {"Sc 3d": 87, "Te 5p": 4, "Bi 6p": 2, "As 4p": 1, "the rest": 6}, "states_at_the_fermi_level_per_eV_per_atom_of_its_element": {"Sc 3d": 0.93, "Bi 6s": 0.005, "Bi 6p": 0.081, "As 4s": 0.006, "As 4p": 0.047, "Te 5s": 0.004, "Te 5p": 0.077}}, "structure": {"cell": {"a": 7.144, "b": 4.09, "c": 7.161, "beta": 109.22}, "sites": [["Sc", "2m", 0.2215, 0, 0.7225], ["Sc", "2n", 0.2324, 0.5, 0.2652], ["Bi", "1a", 0, 0, 0], ["As", "1f", 0, 0.5, 0.5], ["Te", "1e", 0.5, 0.5, 0], ["Te", "1g", 0.5, 0, 0.5]], "relaxed_in": "r²SCAN", "starting_structure": "a calculated one from the Alexandria database"}, "ground_state": {"method": "r²SCAN", "program": "our DFT code", "energy_above_hull_meV_per_atom": 61, "magnetic_order": "none"}, "notes_on_the_results": {"notes": ["Part of Sc 3d lies far down, among the s bands, which pull its lower mark down to −7.3 eV, so that isn't given as a value.", "Within 1.5 eV of the Fermi level the density of states, per eV and atom and averaged over about 0.1 eV, is highest (3.02) at the upper end of that range. Within 1.5 eV of the Fermi level it is lowest (0.061) at −1.05 eV."]}, "run_times": {"this_property": ["Our DFT code, r²SCAN single point with density of states (8 atoms, 324 k-points, 1,600-point k-mesh for the density of states): 38 s on 16 vCPUs (AMD EPYC)."]}}